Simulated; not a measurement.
{"formula": "SrMg3Pd", "space_group": "Pm-3m", "property": "magnetic ground state among collinear orders", "method": {"name": "r²SCAN", "program": "dft", "known_error": "On metals with no moment on V to Ni or in an f shell in our tests, it told rightly whether a magnet has a net moment or is an antiferromagnet in 4 of 7, gave moments to 7 of 18 that have no magnetic order, and made weak magnets' moments several times too large. Its competing phases and elements may have used any of our builds. Put on one zero, their energies agreed within 0.13 meV per atom in nine of ten, but about one magnetic run in fifty ended in another state."}, "notes": ["The moments are spins alone, and a site's is that within a sphere whose radius is about 0.4 of its atom's shortest bond.", "The polarisation is averaged over about 0.1 eV."], "caution": "Some of these results are doubtful; see the notes after them.", "structure": {"cell": {"a": 5.108}, "sites": [["Sr", "1a", 0, 0, 0], ["Mg", "3c", 0, 0.5, 0.5], ["Pd", "1b", 0.5, 0.5, 0.5]], "relaxed_in": "r²SCAN", "starting_structure": "a calculated one from the Alexandria database"}, "values": {"magnetic_order": "ferromagnetic", "kind_of_order_is_decided_in_this_method": true, "net_moment_μB_per_formula_unit": 0.36, "magnetisation_T": 0.032, "site_moments_μB": {"Sr": 0.1, "Pd": 0.09}, "spin_polarisation_at_fermi_level_percent": 31, "list_of_orders": [{"order": "parallel spins", "energy_meV_per_magnetic_atom": -16.1}, {"order": "no moments", "energy_meV_per_magnetic_atom": 0}]}, "ground_state": {"method": "r²SCAN", "program": "dft", "energy_above_hull_meV_per_atom": 73}, "notes_on_the_results": {"notes": ["By their coarse meshes of k-points, the list's energies can be several meV off.", "DFT often gives a metal weak moments that the real one lacks, so this one's may not be real.", "This is the lowest state found from five collinear starts. The list's distances and energies, per Pd, are from rougher runs with fewer k-points, on the structure relaxed from parallel spins. With the full k-points, and relaxed only where that promised a gain, the best other state lies 20 meV per Pd higher. Most of the moment lies outside the spheres of the atoms that count as magnetic, so these energies aren't couplings between those atoms' spins."]}}